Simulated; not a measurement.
{"material": "amorphous Ge₃₂As₁₄Se₅₄", "family": "infrared chalcogenide glasses", "design": {"base": "Se", "second": "As", "second_percent": 14, "third": "Ge", "third_percent": 32, "fourth": null, "fourth_percent": 0}, "nominal_atomic_percent": {"As": 14.0, "Ge": 32.0, "Se": 54.0}, "method": "One cell of this glass, which learned potentials quenched from the melt and DFT then relaxed. One cell's values scatter about the glass's. The melts were cooled under a load, which was chosen to bring six trial glasses near their measured densities. So fast a quench leaves more disorder than a real glass has, and the composition may really crystallise or unmix. VASP then calculated the cells in r²SCAN+rVV10 at one k-point, without spin. A cell counts as relaxed if no force is over 0.15 eV/Å. A learned potential proposes how the ions follow a strain or a field, and directions in which it slides are pinned. That can leave one cell's modulus a fifth too high. The moduli are Voigt's averages, an upper bound. Neighbours are counted within 0.4 Å of the sum of their covalent radii but not across four-membered rings, and their means are over the atoms. The mean bond length averages each kind of bond's median. The formation energy is from the elements' crystals and molecules, whose runs had their own cutoff and k-meshes, with no correction. The electrons' responses are plain r²SCAN's. The spectrum is of independent electrons on a finer mesh, with the empty bands raised by HSE06's shift. Tauc's line is fitted where α is 100,000 to 400,000 per cm. The index is at 1550 nm, from that spectrum alone. The index leaves out the defects' absorption, below the Tauc gap or under 0.25 eV in r²SCAN. A nearly gapless cell's index can be a fifth from the others'.", "check_against_measurements": {"summary": "Against measurements on chalcogenide films and glasses, this method's mean error, and its root-mean-square error in a change, were: density 3% low and 4% (32 cases, and 1 with no value); Young's modulus 14% low and 20% (32 cases); index 7% high and 11% (18 cases); dielectric constant κ 4% high and 24% (8 cases, and 2 with no value); Tauc gap 22% low and 29% (27 cases). Over amorphous materials of all sorts, they were 1% high and 2% for 50 bond lengths, and 1% high and 13% for 53 coordination numbers. Between like materials the Tauc gap did no better than predicting no change. There were too few cases to judge dielectric constant κ. No formation energy or thermal conductivity was compared.", "properties": {"density": {"bar": "met", "least_change_taken_as_resolved": "10%"}, "Young's modulus": {"bar": "missed, with an error in a change of 20%, against a bar of 13% and 44% for predicting no change", "least_change_taken_as_resolved": "22%"}, "refractive index": {"bar": "missed, with an error in a change of 11%, against a bar of 3.5% and 22% for predicting no change", "least_change_taken_as_resolved": "13%"}, "mean bond length": {"bar": "missed, with an error in a change of 2.7% among films, against a bar of 2% and 22% for predicting no change", "least_change_taken_as_resolved": "4%"}, "mean coordination number": {"bar": "missed, with an error in a change of 13% (15% among films), against a bar of 10% and 69% for predicting no change", "least_change_taken_as_resolved": "17%"}}, "failed": {"Tauc gap, between like materials": "an error in a change of 29%, against a bar of 9% and 24% for predicting no change"}}, "atoms_in_the_cell": {"As": 14, "Ge": 32, "Se": 54}, "density_g_per_cm3": 4.404, "youngs_modulus_gpa": 22.455, "mean_coordination": 2.76, "mean_bond_length_angstrom": 2.415, "formation_energy_ev_per_atom": -0.136, "static_dielectric_constant": 11.063, "refractive_index": 2.833, "tauc_gap_ev": 1.556, "bulk_modulus_gpa": 14.667, "shear_modulus_gpa": 9.019, "electronic_dielectric_constant": 7.569, "hse06_gap_between_levels_at_gamma_ev": 1.094, "failures": [], "structure_from_the_learned_potential": {"cubic_cell_side_angstrom": 14.137, "positions_angstrom": {"As": [[13.541, 10.236, 12.668], [4.464, 7.513, 6.677], [13.001, 9.163, 5.509], [4.763, 5.071, 7.19], [8.893, 0.224, 3.942], [4.498, 12.995, 13.426], [8.01, 0.573, 12.741], [6.985, 3.08, 8.485], [1.755, 13.94, 2.4], [7.265, 1.955, 6.219], [9.263, 0.482, 6.357], [7.891, 5.559, 2.696], [2.336, 12.57, 0.43], [1.158, 12.585, 10.991]], "Ge": [[13.514, 7.493, 11.171], [10.089, 5.898, 1.58], [0.247, 10.98, 4.42], [1.435, 9.664, 1.306], [2.683, 3.299, 3.79], [1.894, 5.445, 12.599], [3.043, 11.468, 7.891], [7.76, 8.656, 6.105], [13.239, 4.422, 8.481], [9.643, 2.569, 3.163], [3.603, 12.809, 11.1], [2.511, 4.063, 7.024], [4.604, 3.924, 13.79], [1.01, 13.877, 13.015], [5.115, 2.383, 1.741], [7.481, 5.957, 13.115], [0.775, 2.252, 13.422], [6.701, 14.052, 9.246], [11.818, 0.634, 12.308], [7.651, 11.46, 0.292], [1.17, 5.676, 5.739], [9.095, 12.753, 11.604], [13.726, 11.977, 7.572], [12.105, 4.162, 12.451], [3.24, 7.307, 2.815], [10.91, 8.893, 4.169], [9.338, 10.806, 3.778], [2.807, 11.185, 4.338], [0.338, 13.984, 9.023], [6.836, 6.587, 9.465], [12.228, 4.605, 4.238], [10.922, 2.275, 6.243]], "Se": [[11.445, 2.848, 8.496], [5.564, 10.836, 13.435], [12.812, 8.017, 13.361], [7.866, 3.331, 1.733], [7.607, 10.158, 2.256], [4.765, 4.262, 3.386], [2.607, 2.053, 5.767], [12.829, 2.289, 4.899], [4.355, 10.933, 9.805], [4.832, 0.693, 10.498], [9.608, 4.036, 5.112], [9.99, 1.911, 13.127], [6.566, 3.921, 12.342], [8.423, 5.025, 8.595], [12.101, 5.711, 10.313], [13.281, 6.196, 6.879], [11.418, 3.814, 1.875], [9.835, 6.177, 13.373], [7.135, 8.723, 8.39], [1.794, 9.717, 13.098], [11.542, 7.682, 2.205], [14.04, 5.035, 13.829], [9.73, 7.418, 5.643], [1.25, 3.471, 8.939], [2.43, 2.06, 1.766], [3.702, 6.189, 13.943], [8.43, 1.519, 9.599], [13.376, 2.225, 11.337], [13.859, 13.031, 5.364], [5.988, 0.076, 6.946], [11.178, 13.321, 10.565], [2.387, 7.698, 5.335], [8.106, 10.989, 5.814], [13.873, 11.17, 2.072], [1.619, 6.886, 10.736], [12.951, 13.722, 14.077], [13.231, 9.683, 10.349], [6.591, 6.724, 1.059], [0.893, 7.554, 2.136], [10.609, 12.764, 3.39], [7.134, 7.696, 11.554], [1.149, 10.12, 7.599], [9.486, 10.9, 13.041], [6.009, 7.59, 4.835], [4.648, 5.68, 9.512], [3.623, 9.914, 2.399], [0.802, 4.805, 3.556], [7.749, 13.763, 0.808], [4.429, 10.797, 6.041], [2.482, 13.74, 7.805], [3.587, 13.388, 3.825], [7.672, 11.976, 9.869], [2.826, 3.235, 12.093], [11.832, 10.471, 7.099]]}}, "structure_relaxed_by_dft": {"cubic_cell_side_angstrom": 14.227, "positions_angstrom": {"As": [[13.059, 10.003, 12.969], [4.512, 7.483, 6.657], [13.04, 9.163, 5.437], [4.835, 5.031, 7.159], [8.661, 0.304, 4.165], [4.715, 13.027, 13.374], [8.176, 0.662, 13.045], [7.053, 3.131, 8.731], [1.81, 14.06, 2.258], [7.4, 2.02, 6.475], [9.406, 0.559, 6.499], [8.097, 5.768, 2.487], [2.533, 12.649, 0.335], [1.308, 12.391, 11.003]], "Ge": [[13.689, 7.4, 11.264], [10.196, 6.334, 1.294], [0.106, 11.119, 4.553], [1.083, 9.735, 1.498], [2.934, 3.249, 3.733], [1.993, 5.375, 12.618], [3.052, 11.441, 7.89], [7.825, 8.691, 6.067], [13.452, 4.395, 8.504], [9.961, 2.292, 2.92], [3.725, 12.758, 11.086], [2.588, 3.985, 7.042], [4.773, 4.012, 13.89], [1.188, 13.879, 12.916], [5.66, 2.604, 1.802], [7.483, 6.156, 13.081], [0.977, 2.104, 13.483], [6.758, 14.183, 9.512], [12.012, 0.569, 12.444], [7.668, 11.524, 0.472], [1.269, 5.602, 5.775], [9.169, 12.882, 11.911], [13.732, 11.9, 7.742], [12.28, 4.169, 12.586], [2.697, 7.111, 2.852], [10.935, 9.163, 4.062], [9.317, 11.044, 3.952], [2.641, 11.204, 4.371], [0.417, 13.903, 9.164], [6.89, 6.653, 9.507], [12.1, 4.809, 4.105], [11.023, 2.363, 6.074]], "Se": [[11.657, 2.847, 8.352], [5.62, 10.813, 13.678], [12.968, 7.62, 13.51], [8.068, 3.542, 1.54], [7.496, 10.408, 2.526], [4.993, 4.346, 3.47], [2.726, 2.007, 5.721], [12.84, 2.415, 4.575], [4.581, 11.006, 9.68], [4.724, 0.695, 10.515], [9.693, 3.99, 4.848], [10.269, 1.802, 13.516], [6.638, 4.096, 12.304], [8.517, 5.046, 8.771], [12.323, 5.605, 10.34], [13.524, 6.184, 6.937], [11.701, 4.544, 1.624], [9.833, 6.405, 13.15], [7.398, 8.707, 8.398], [1.276, 9.967, 13.368], [11.005, 8.556, 1.73], [0.072, 4.953, 13.91], [9.777, 7.514, 5.37], [1.346, 3.376, 8.979], [2.769, 1.999, 1.727], [3.687, 6.227, 14.024], [8.46, 1.578, 9.91], [13.527, 2.183, 11.443], [13.732, 13.094, 5.594], [6.189, 0.063, 7.169], [11.168, 13.414, 10.718], [2.38, 7.711, 5.438], [8.094, 11.052, 5.994], [13.884, 11.49, 2.235], [1.725, 6.896, 10.788], [13.245, 13.609, 14.046], [13.057, 9.586, 10.599], [6.605, 6.855, 0.961], [0.322, 7.742, 2.479], [10.445, 13.041, 3.516], [6.804, 7.853, 11.566], [1.144, 10.073, 7.793], [9.591, 11.059, 13.373], [6.078, 7.604, 4.824], [4.686, 5.761, 9.443], [3.318, 9.826, 2.448], [1.06, 4.783, 3.531], [7.646, 13.857, 0.934], [4.349, 10.777, 5.981], [2.412, 13.686, 7.74], [3.523, 13.344, 3.788], [7.585, 12.099, 10.323], [3.011, 3.194, 12.17], [11.93, 10.296, 7.253]]}}, "run_times": ["melt and quench on a learned NEP in LAMMPS, and an anneal on PET-MAD-S 1.6, 6 runs (100 atoms): 696 to 1,117 s each on 4 vCPUs (AMD EPYC, Intel Xeon).", "r²SCAN+rVV10 relaxation in VASP, 6 runs (100 atoms): 762 to 1,647 s each on 16 vCPUs (AMD EPYC, Intel Xeon).", "r²SCAN response to a field in VASP, 3 runs (100 atoms): 1,469 to 1,966 s each on 16 vCPUs (AMD EPYC).", "r²SCAN+rVV10 force constants in VASP, 3 runs (100 atoms): 426 to 568 s each on 16 vCPUs (AMD EPYC, Intel Xeon).", "r²SCAN+rVV10 elastic constants in VASP, 6 runs (100 atoms): 888 to 1,367 s each on 16 vCPUs (AMD EPYC, Intel Xeon).", "HSE06 levels in VASP, 4 runs (100 atoms): 226 to 389 s each on 16 vCPUs (AMD EPYC, Intel Xeon).", "r²SCAN optical spectrum in VASP, 4 runs (100 atoms): 350 to 778 s each on 16 vCPUs (AMD EPYC, Intel Xeon).", "r²SCAN response to a field in VASP, with no result: 11,811 s on 16 vCPUs (AMD EPYC)."]}